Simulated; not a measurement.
{"formula": "LiMgCrF6", "space_group": "P-31c", "property": "magnetic ground state among collinear orders", "method": {"name": "r²SCAN+U (U = 1 eV on Cr)", "program": "dft", "known_error": "On oxides and halides with a U in our tests, it told rightly whether a magnet has a net moment or is an antiferromagnet in 158 of 184, missed measured ordered moments by 0.3 μB on average, and gave an order to 10 of 11 that really have none. Its competing phases and elements may have used any of our builds. Put on one zero, their energies agreed within 0.13 meV per atom in nine of ten, but about one magnetic run in fifty ended in another state."}, "notes": ["The moments are spins alone, and a site's is that within a sphere whose radius is about 0.4 of its atom's shortest bond.", "In our tests on five chlorides and bromides, the gap in r²SCAN with a U was up to 1.5 eV too narrow. We have tested no fluoride, whose gap may be several eV too narrow."], "caution": "Some of these results are doubtful; see the notes after them.", "structure": {"cell": {"a": 4.92, "c": 8.858}, "sites": [["Li", "2c", "1/3", "2/3", 0.25], ["Mg", "2b", 0, 0, 0], ["Cr", "2d", "2/3", "1/3", 0.25], ["F", "12i", 0.0121, 0.3414, 0.63]], "relaxed_in": "r²SCAN+U (U = 1 eV on Cr)", "starting_structure": "a guess, made by putting other elements into another crystal's structure, and relaxing or resizing it with learned potentials"}, "values": {"magnetic_order": "ferromagnetic", "kind_of_order_is_decided_in_this_method": false, "net_moment_μB_per_formula_unit": 3.0, "magnetisation_T": 0.38, "site_moments_μB": {"Cr": 2.41}, "list_of_orders": [{"order": "parallel spins", "energy_meV_per_magnetic_atom": 0}, {"order": "spins opposed in 2/3 of the Cr–Cr pairs at 4.92 Å and 1/3 at 5.26 Å", "energy_meV_per_magnetic_atom": 0.1}, {"order": "spins opposed in 2/3 of the Cr–Cr pairs at 4.92 Å and half at 5.26 Å", "energy_meV_per_magnetic_atom": 0.1}, {"order": "spins opposed in none of the Cr–Cr pairs at 4.92 Å and half at 5.26 Å", "energy_meV_per_magnetic_atom": 0.1}]}, "ground_state": {"method": "r²SCAN+U", "program": "dft", "energy_above_hull_meV_per_atom": 11}, "notes_on_the_results": {"notes": ["By their coarse meshes of k-points, the list's energies can be several meV off.", "The lowest orders that were compared lie within 1 meV per magnetic atom of each other, so in this method the crystal would order only below about 10 K, if at all, unless other pairs of spins couple more strongly.", "The crystal lies 11 meV per atom above another structure of this formula, one from our own calculations in space group P4_2nm.", "The magnetic order is undecided, since the lowest states are too close to rank with confidence. One of them has opposed spins and no net moment, and the values are for another.", "This is the lowest state found from seven collinear starts. The list's distances and energies, per Cr, are from rougher runs with fewer k-points, on the structure relaxed from parallel spins. With the full k-points, and relaxed only where that promised a gain, the best other state lies 0.1 meV per Cr higher. In the rougher runs, an opposed order at +0.3 meV per Cr has a gap in r²SCAN+U that is 0.13 eV wider than parallel spins'. The list leaves out further states, from +0.2 up."]}}